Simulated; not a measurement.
{"formula": "LiPaUSe4", "space_group": "Imma", "property": "altermagnetism and spin splitting", "method": {"name": "r²SCAN+rVV10", "program": "dft", "known_error": "Its classing of a given order agreed with a second analysis for all 137 antiferromagnets in our tests, so it is as sure as the calculated order and structure."}, "notes": ["These values belong to the calculated collinear order, which may well not be the real one, and another order would have others.", "The values leave out spin–orbit coupling.", "The remaining notes are on the crystal's structure and ground state.", "Few compounds of Pa have been made, so a missing competing phase is likelier than usual.", "A partly filled 5f shell has several states in r²SCAN, and a calculation can end in one that is up to 0.1 eV per atom above the lowest, with another gap and another ranking of the magnetic orders.", "The moments on protactinium and uranium are the spins alone, without the orbital moment, which opposes the spin and is usually as large or larger. The real moments on protactinium and uranium, and their order, may be quite different, or they may vanish.", "r²SCAN puts the filled 5f levels of protactinium and uranium too high and the empty ones too low, so the real gap may be much wider than r²SCAN's.", "With spin–orbit coupling a gap in r²SCAN+rVV10 is usually too narrow, so it needn't be nearer the real one than the gap without.", "r²SCAN+rVV10 can choose the wrong magnetic order, or give one to a crystal that really has none."], "caution": "Some of these results are doubtful; see the notes after them.", "structure": {"cell": {"a": 8.341, "b": 8.397, "c": 11.805}, "sites": [["Li", "4e", 0, 0.25, 0.6308], ["Pa", "4a", 0, 0, 0], ["U", "4c", 0.25, 0.25, 0.25], ["Se", "8h", 0, 0.0061, 0.2418], ["Se", "8i", 0.2378, 0.25, 0.0009]], "relaxed_in": "r²SCAN+rVV10", "starting_structure": "a calculated one from the Alexandria database"}, "values": {"is_altermagnet": false, "largest_spin_moment_within_a_sphere_μB": 2.57}, "ground_state": {"method": "r²SCAN+rVV10", "program": "dft", "energy_above_hull_meV_per_atom": 66, "magnetic_order": "antiferromagnetic", "kind_of_order_is_decided_in_this_method": false}, "notes_on_the_results": {"notes": ["In the calculated order, spins are opposed in half of the U–U pairs at 4.17 Å and in 1/4 of the Pa–U pairs at 4.18 Å. The real crystal's pattern can be another.", "It isn't an altermagnet, since a translation takes one spin's atoms to the other's, which makes the two spins' bands the same at every k-point. It isn't ranked against other sorts of order, since a lower state was reached in which they weren't tried.", "The remaining notes are on the crystal's structure and ground state.", "The magnetic order is undecided, since a last start reached a state below the one that is given, and no other orders were tried there.", "Relaxed from the opposed order's symmetrised structure, with the net moment held at 8 μB in the primitive cell, the crystal reaches a state with parallel spins that lies 13.3 meV per Pa or U atom below the state that is given."]}}